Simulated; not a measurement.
{"formula": "Nb2IrSi2", "space_group": "C2/m", "property": "electric field gradients and quadrupole couplings", "method": {"name": "r²SCAN", "program": "dft", "known_error": "These runs use's own PAW data, which differ from the ground state's."}, "notes": ["The gradients are for atoms at rest. Vzz is the tensor's principal value of largest size. A coupling is the size of eQVzz/h, for the isotope's tabulated quadrupole moment Q (Stone, IAEA, INDC(NDS)-0833, 2021). A site's number counts its element's sites in the structure's order.", "Spin–orbit coupling is left out, which can move the gradients at and beside Ir. In our tests it moved some heavy elements' by next to nothing, and Bi's in Bi₂Se₃ by over half."], "values": {"sites": {"Nb1": {"Vzz_1e21_V_per_m2": -3.36, "asymmetry": 0.56, "isotope": "93Nb", "quadrupole_coupling_size_MHz": 26.0, "highest_NQR_line_MHz": 4.22}, "Nb2": {"Vzz_1e21_V_per_m2": -5.43, "asymmetry": 0.38, "isotope": "93Nb", "quadrupole_coupling_size_MHz": 42.1, "highest_NQR_line_MHz": 6.93}, "Ir": {"Vzz_1e21_V_per_m2": 11.5, "asymmetry": 0.71, "Vzz_axis": "at 79° to its shortest bond (to Si)", "isotope": "191Ir", "quadrupole_coupling_size_MHz": 227, "highest_NQR_line_MHz": 122}, "Si1": {"Vzz_1e21_V_per_m2": 2.2, "asymmetry": 0.54}, "Si2": {"Vzz_1e21_V_per_m2": 2.84, "asymmetry": 0.51}}}, "structure": {"cell": {"a": 10.043, "b": 3.79, "c": 9.169, "beta": 119}, "sites": [["Nb", "4i", 0.021, 0, 0.1834], ["Nb", "4i", 0.188, 0, 0.5992], ["Ir", "4i", 0.2865, 0, 0.1365], ["Si", "4i", 0.3664, 0, 0.9303], ["Si", "4i", 0.4733, 0, 0.614]], "relaxed_in": "r²SCAN", "starting_structure": "a calculated one from the Alexandria database"}, "ground_state": {"method": "r²SCAN", "program": "dft", "energy_above_hull_meV_per_atom": 88, "magnetic_order": "none"}, "notes_on_the_results": {"notes": ["By Löwdin's projections in the DFT code, Ir's d orbitals hold 8.09 electrons, and dxy + dx²−y² − (dxz + dyz)/2 − dz² is +0.03, with z along the axis of Vzz. These counts move charge from anions to cations, so they compare only between sites with like neighbours, and to about 0.03 electron. A positive imbalance makes Vzz more positive, but uneven p orbitals, which aren't counted, often outweigh it.", "The gradient at Ir is less sure than the known error says.", "At Nb1, Nb2, Si1 and Si2, a coarser mesh of k-points may change the gradient by up to a quarter, or by 0.04 × 10²¹ V/m² where it is small."]}, "run_times": {"this_property": ["r²SCAN single point with electric field gradients (10 atoms, 2,688 k-points): 44 s on 16 vCPUs (Intel Xeon).", "r²SCAN single point with electric field gradients on a coarser k-mesh as a check (10 atoms, 1,280 k-points): 52 s on 4 vCPUs (Intel Xeon).", "r²SCAN single point (10 atoms, 675 k-points): 14 s on 16 vCPUs (AMD EPYC).", "Together these used 19 vCPU-minutes."]}}